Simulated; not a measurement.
{"formula": "LiTlY2Cl8", "space_group": "P2/m", "property": "spin–orbit splittings at the band edges", "method": {"name": "r²SCAN with spin–orbit coupling", "program": "dft", "known_error": "In our tests on 11 semiconductors with no atom heavier than tellurium, r²SCAN's split-off energies were typically 5% under the measured ones (in Carrier and Wei, arXiv:cond-mat/0403409), while its gaps are usually too narrow, and its spin splittings have had only one test against measurement (Sakano et al., arXiv:1205.3005)."}, "notes": ["The bands, and so the gap, were made self-consistent with spin–orbit coupling, with no atom moved.", "The crystal has an inversion, which with time reversal keeps every level twofold, so no band's spins are split.", "Coordinates of k are in the reciprocal axes of the conventional cell.", "The remaining notes are on the crystal's structure and ground state.", "The gap of a halide in r²SCAN+rVV10 is typically 25 to 35% too narrow, by our tests."], "structure": {"cell": {"a": 6.294, "b": 8.224, "c": 6.511, "beta": 94.92}, "sites": [["Li", "1a", 0, 0, 0], ["Tl", "1b", 0, 0.5, 0], ["Y", "2l", 0.5, 0.2405, 0.5], ["Cl", "2m", 0.2668, 0, 0.6467], ["Cl", "2n", 0.276, 0.5, 0.619], ["Cl", "4o", 0.2566, 0.211, 0.1615]], "relaxed_in": "r²SCAN+rVV10", "starting_structure": "a calculated one from the Alexandria database"}, "values": {"r²SCAN_gap_without_the_coupling_eV": 3.33, "r²SCAN_gap_with_the_coupling_eV": 3.31, "valence_top_at": "near k = (0.33, 0.5, −0.17)", "conduction_bottom_at": "zone-boundary point k = (0, 0, 0.5)", "valence_spin_splitting_meV": 0, "valence_spin_splitting_coefficient_α_eV_Å": 0, "conduction_spin_splitting_meV": 0, "conduction_spin_splitting_coefficient_α_eV_Å": 0}, "ground_state": {"method": "r²SCAN+rVV10", "program": "dft", "energy_above_hull_meV_per_atom": 84, "magnetic_order": "none"}, "notes_on_the_results": {"notes": ["Without the coupling, neither edge is a threefold level that lies clear of the other bands, so no split-off energy is given."]}, "run_times": {"this_property": ["r²SCAN single point, 2 runs (12 atoms): 7 s (36 k-points) and 21 s (120 k-points) on 4 vCPUs (Intel Xeon).", "r²SCAN single point with band energies, 2 runs (12 atoms, 36 k-points): 6 s (bands at 58 k-points) and 12 s (bands at 90 k-points) on 16 vCPUs (Intel Xeon).", "r²SCAN single point with band energies (12 atoms, 36 k-points, bands at 15 k-points): 12 s on 4 vCPUs (Intel Xeon).", "r²SCAN+SOC single point with band energies (12 atoms, 36 k-points, with a search for the band edges over many further k-points): 14 s on 16 vCPUs (Intel Xeon).", "Together these used 11 vCPU-minutes."]}}